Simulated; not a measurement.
{"film": "amorphous In–Ga oxide (In:Ga = 1:1)", "defect": "one F in place of an O", "series": "F atoms in place of O in amorphous In–Ga oxide (In:Ga = 1:1), from site to site", "method": "Plane-wave PAW DFT in our DFT code, at the one k-point (¼, ¼, ¼) and at the film's own fixed lattice. r²SCAN found the structures, with the middle of a smooth cutoff at 330 eV in the searches and then at 540 eV. HSE06, DD-PBE0 and HISS are single points at those structures, at 510 eV. DD-PBE0 has 1/ε∞ = 0.275 of exact exchange, by the film's calculated ε∞, and HISS is a double range-separated hybrid. An even number of electrons was relaxed without spin, and then tested for a lower magnetic state in r²SCAN, but not in the hybrids. \"HSE06, relaxed\" is no single point, but has each structure converged again in HSE06. At each charge DFT relaxed starting structures about the site. Where a first round of those gave a form of the wanted sort, with an even number of electrons, a learned potential proposed more. The lowest form of that sort was taken, which needn't be the lowest in the cell. Where hops were searched, it then settled, step by step, into any lower minimum that it reaches with its charge kept, either over less than 0.2 eV or, if that minimum is no hop away, by a way no higher than its lowest hop. The film wasn't annealed about it. At +1 it's the ion F⁻ at the chosen O's site, or within 2.5 Å of it. At −1, r²SCAN searched for a form that traps two further electrons on metals, of which one lies within 4.2 Å of that site or of the ion. Where there is none, or the level (+1/−1) lies over the conduction edge, it's a shallow donor as far as this search shows, and any such trap is at most metastable. Its starts had the ion at or beside its site, so that form and level are for an ion that has had no time to diffuse away. Parting into a neutral vacancy and a distant ion is often lower, and is estimated apart, where both were calculated. That adds the vacancy's formation energy to that of the added ion that is its cell's lowest in r²SCAN, with no interaction or barrier. Charge 0 wasn't searched, since all three traps of one electron that we tested gave it to the band in a larger cell. A formation energy has the Fermi level at the same method's conduction edge, counts F from ½F₂ and O from ½O₂ at rest, and has Kumagai and Oba's correction for a charge's images. A level (q/q′) is the Fermi level at which those charges' lowest forms tie. Unless they say otherwise, levels are counted from the same method's conduction edge in the perfect cell, with its atoms at rest, so a positive one is in the band. The valence edge is that cell's highest filled level, and a level under it means that the holes would rather be in the band. Two charges' forms may lie at different places, and what is calculated from both then includes the energy of that move. The edges are from a 2×2×2 mesh through Γ. Electrons that spread over more than a quarter of the atoms are the band's, and give no value. Atoms' charges and spins, lengths and harmonic wavenumbers are r²SCAN's, the last with all but the defect's own atoms held. A free energy adds the ideal gases, those atoms' modes and an O₂'s spin states, less the chosen O's three modes for each O of the film that those atoms include or replace, and no other change in the film's vibrations or edges. To see whether the glass itself had relaxed, each of r²SCAN's forms was undone and relaxed, which can miss a gain. A form one hop away wasn't, and may include one. It's the end of a hop that was recorded, and others may end lower. In, Ga and Zn count as bonded to O, F or N within 2.65, 2.35 and 2.5 Å, and to Cl within 0.35 more. Two anions are bonded within 2.1 Å, or 2.3 with Cl. A metal's count of O leaves out an added O₂. Its bond to O is broken or made if it passes that length by 0.15 Å on both sides. Coordinates are in Å from the middle of the defect's anions, or from the O that has most of a lone hole, as are a form's distances to the chosen site and to other forms. The film's change leaves out any atom that is added or taken out, with its bonds.", "film's_making": "The film is modelled by 8 cubic, periodic and stoichiometric cells of 180 atoms, with no surface and no hydrogen of their own. A learned potential cooled each from a melt, at 10 K/ps from 1,900 to 700 K, at no pressure. r²SCAN relaxed the cells to zero pressure, though a cube keeps a shear stress of about 1 GPa, and aged them: it put a vacancy (neutral, and +2) or a proton at each O, or a hydride beside each metal atom, relaxed, undid that and relaxed again, and kept any form that was over 0.04 eV lower with no O–O or metal–metal bond. A wider search can still find lower ones. A sputtered or ALD film isn't made so, and its structure may differ.", "known_errors": "At 30 sites of ten such defects in three compositions, r²SCAN's search was repeated with up to twice the starts and other random shakes. Of their 55 forms, 51 kept their energy within 0.05 eV. The other four differed by 0.3 to 0.5 eV (20 to 35% of r²SCAN's mean gap), two each way, so a search can miss a lower form. The two that fell were among the five traps beside F or Cl, so the level (+1/−1) may well be too high, there by 0.15 eV. In cells four times as large, relaxed again in r²SCAN at the lower cutoff and with no new search, 55 formation energies moved by 0.13 eV, and 39 levels by 0.12 (root mean squares; both about 9% of that gap). Those of charged added O, of two holes and of two trapped electrons moved by up to 0.5. At the same structures, 16 r²SCAN levels differed in VASP by 0.04 eV, and 47 formation energies by 0.08 (root mean squares; 3 and 6% of that gap). From each method's conduction edge, 27 two-electron levels of added O, and of N, F or Cl in an O's place, lay on average 0.60 eV higher in r²SCAN than in the RPA with G₀W₀'s edge, and 0.42 higher in HSE06 (20 and 14% of G₀W₀'s gap). DD-PBE0's and HISS's differed from the RPA's by 2 and 4% of it (root mean squares).", "lab_check": "No energy or level of this defect in an amorphous film was compared with a measurement, so those and their trends with composition are unchecked. In crystals, the enthalpies of making ZnF₂ and GaF₃ from their metals' oxides and F₂, with O₂ given off, were compared with measured ones, at 298 K and with r²SCAN's harmonic modes. HSE06's were 2.5% off (0.05 eV for each F; a root mean square), within our bar of 0.2 eV, r²SCAN's and DD-PBE0's 3%, and HISS's 6%. In crystalline In₂O₃ and ZnO, r²SCAN's search found no form that traps further electrons. That agrees with measured films of In₂O₃ and (Mg,Zn)O, in which F is a shallow donor, though most of their F gives no carrier. HSE06's gap of amorphous InGaZnO₄ is 21% under measured ones, and DD-PBE0's and HISS's are 8 to 9% over.", "cell": {"atoms": "In36 Ga36 O108", "side_Å": 13.14, "film's_density_g/cm³": 6.02}, "site": "cell 1, site 140 (InGa2), an O that was chosen at random, apart from its cell's others", "that_O_in_the_perfect_film": {"its_metals_(and_how_many_O_each_has)": "Ga at 1.84 Å (4 O), Ga at 1.86 Å (4 O), In at 2.08 Å (6 O)", "Bader_charge_e": -1.32, "electron's_potential_energy_over_the_mean_at_O_eV": -0.05, "atoms_within_3.5_Å_of_it_xyz": "O 0.00 0.00 0.00; Ga 1.40 -1.19 0.06; Ga -1.53 -0.92 -0.50; In 0.60 1.96 -0.38; O -0.03 -0.52 2.61; O -2.42 0.46 -1.35; O 0.52 -2.69 0.69; O 2.62 1.10 -0.45; O 0.61 1.36 -2.46; O 1.59 -1.58 -1.82; O -2.15 -1.71 0.99; Ga -0.83 1.12 2.61; O -0.05 2.50 1.63; O -1.29 -1.65 -2.18; In -1.04 0.26 -3.14; Ga -0.72 -2.29 2.31; O 2.96 -1.34 0.93; O -1.13 3.11 -0.85"}, "cell's_gap_eV": {"r²SCAN": 1.6, "HSE06": 2.63, "DD-PBE0": 3.58, "HISS": 3.61, "HSE06, relaxed": 2.66}, "calculated_static_permittivity_in_the_correction": 12.9, "charges": [{"charge": "+1", "starting_structures": "21", "it_is": "a fluoride ion", "its_anions": [{"atom": "F", "its_metals_(and_how_many_O_each_has)": "Ga at 1.85 Å (3 O), In at 2.14 Å (5 O)", "Bader_charge_e": -0.78}], "from_the_chosen_site_Å": 0.08, "film's_change": {"furthest_move": "Ga by 0.83 Å", "move_over_0.5_Å": "1 Ga", "bonds_broken": "1 In–O", "bonds_made": "1 Ga–O"}, "atoms_within_3.5_Å_xyz": "F 0.00 0.00 0.00; Ga 1.36 -1.25 0.00; In 0.53 2.03 -0.42; O -0.11 -0.49 2.54; O -2.23 0.57 -1.20; Ga -2.37 -1.19 -0.73; O 1.44 -1.53 -1.86; O 2.53 1.13 -0.46; O 0.48 -2.70 0.69; O 0.54 1.38 -2.45; O -0.12 2.49 1.57; Ga -0.92 1.15 2.58; O -2.25 -1.82 0.94; O -1.50 -1.69 -2.26; Ga -0.78 -2.27 2.24; In -1.12 0.27 -3.08; O 2.90 -1.31 0.90; O -1.18 3.17 -0.89", "its_own_atoms'_wavenumbers_cm⁻¹": [485, 335, 227], "formation_energy_eV": {"r²SCAN": -1.01, "HSE06": -0.83, "DD-PBE0": -0.44, "HISS": -0.49, "HSE06, relaxed": -0.78}, "of_which_the_images'_correction_in_r²SCAN_eV": 0.09, "to_add_for_a_free_energy_eV": {"against": "1 bar of F₂ and 0.2 bar of O₂", "100 °C": -0.06, "400 °C": -0.11}}, {"charge": "−1", "starting_structures": "44, of which 33 shared their charge with a band, or had no bond to hold it", "it_is": "a fluoride ion, with two electrons trapped near it", "its_anions": [{"atom": "F", "its_metals_(and_how_many_O_each_has)": "Ga at 1.88 Å (3 O), In at 2.13 Å (5 O)", "Bader_charge_e": -0.79}], "trapped_electrons": {"of_the_highest_filled_level": "Ga with 3 O has 27% (and gains 0.84 e), In with 4 O has 13% (and gains 0.33 e)", "closest_of_those_metals": "Ga–In at 2.65 Å, against 3.32 in the perfect film"}, "from_the_chosen_site_Å": 0.16, "film's_change": {"furthest_move": "O by 2.74 Å", "move_over_0.5_Å": "2 O and 2 Ga", "bonds_broken": "1 In–O and 3 Ga–O", "bonds_made": "2 In–O and 2 Ga–O"}, "atoms_within_3.5_Å_xyz": "F 0.00 0.00 0.00; Ga 1.31 -1.35 -0.08; In 0.49 2.03 -0.42; O -0.12 -0.45 2.57; O -2.40 0.44 -1.21; O 0.28 -2.63 0.73; O 1.38 -1.47 -1.93; O 2.50 1.18 -0.50; O 0.45 1.39 -2.46; Ga -2.44 -1.37 -0.68; O -0.16 2.52 1.57; Ga -0.95 1.18 2.59; O 2.83 -1.29 0.87; O -1.53 -1.73 -2.28; In -1.19 0.23 -3.06; Ga -0.72 -2.25 2.44; O -1.26 3.12 -0.89", "its_own_atoms'_wavenumbers_cm⁻¹": [458, 321, 221], "trapped_electrons'_Kohn–Sham_level_from_the_conduction_edge_eV": {"r²SCAN": -0.84, "HSE06": -1.48, "DD-PBE0": -2.35, "HISS": -2.11, "HSE06, relaxed": -1.53}, "formation_energy_eV": {"r²SCAN": 1.88, "HSE06": 1.71, "DD-PBE0": 1.31, "HISS": 1.42, "HSE06, relaxed": 1.67}, "of_which_the_images'_correction_in_r²SCAN_eV": 0.08, "to_add_for_a_free_energy_eV": {"against": "1 bar of F₂ and 0.2 bar of O₂", "100 °C": -0.07}}], "between_the_charges'_forms_in_r²SCAN_Å": {"+1 and −1": 0.1}, "levels_from_the_conduction_edge_eV": {"(+1/−1)": {"r²SCAN": 1.44, "HSE06": 1.27, "DD-PBE0": 0.88, "HISS": 0.96, "HSE06, relaxed": 1.23}}, "stablest_of_these_charges_at_the_conduction_edge,_before_any_hop": {"r²SCAN": "+1", "HSE06": "+1", "DD-PBE0": "+1", "HISS": "+1", "HSE06, relaxed": "+1"}, "those_methods_agree_on_it": true, "formation_energy_of_this_site's_bare_vacancy,_before_any_settling_elsewhere,_by_charge_eV": {"+2": {"r²SCAN": 2.71, "HSE06": 2.83, "DD-PBE0": 3.65, "HISS": 3.81, "HSE06, relaxed": 2.9}, "0": {"r²SCAN": 3.79, "HSE06": 3.61, "DD-PBE0": 3.7, "HISS": 4.13, "HSE06, relaxed": 3.61}}, "energy_of_filling_it_from_½F₂,_with_electrons_at_the_conduction_edge_eV": {"from charge 0 to +1": {"r²SCAN": -4.8, "HSE06": -4.44, "DD-PBE0": -4.14, "HISS": -4.62, "HSE06, relaxed": -4.39}, "from charge +2 to +1": {"r²SCAN": -3.71, "HSE06": -3.66, "DD-PBE0": -4.1, "HISS": -4.3, "HSE06, relaxed": -3.68}}, "if_it_parts_into_that_vacancy_and_a_distant_ion": {"added_ions_compared_in_this_cell": 2, "formation_energy_of_the_lowest_at_−1_eV": {"r²SCAN": -3.08, "HSE06": -3.08, "DD-PBE0": -3.54, "HISS": -3.82, "HSE06, relaxed": -3.11}, "its_sum_with_the_neutral_vacancy's_eV": {"r²SCAN": 0.71, "HSE06": 0.53, "DD-PBE0": 0.16, "HISS": 0.31, "HSE06, relaxed": 0.5}, "that_sum_over_the_searched_form_at_−1_eV": {"r²SCAN": -1.17, "HSE06": -1.18, "DD-PBE0": -1.15, "HISS": -1.11, "HSE06, relaxed": -1.17}, "level_(+1/−1)_with_that_sum,_from_the_conduction_edge_eV": {"r²SCAN": 0.86, "HSE06": 0.68, "DD-PBE0": 0.3, "HISS": 0.4, "HSE06, relaxed": 0.64}}, "notes": ["At charge −1, the film doesn't go back once the defect is undone, but in r²SCAN stays 2.07 eV over where it began.", "In r²SCAN, HSE06, DD-PBE0, HISS and relaxed HSE06 it's a shallow donor here, unless the ion can leave its site behind, and this form at −1 is at most metastable."], "note_on_the_runs": "A run of rough relaxations has up to four, with the time of all and the steps of the longest.", "run_times": ["rough r²SCAN relaxations of a search, in our DFT code, 28 runs (180 atoms): 106 to 2,705 s each on 4 vCPUs (AMD EPYC, Intel Xeon).", "relaxations with a learned potential, and not DFT (180 atoms): 6 s on one shared H100.", "r²SCAN relaxation and single point, in our DFT code, 3 runs (180 atoms): 197 to 210 s each on 8 vCPUs (AMD EPYC).", "single points in HSE06, DD-PBE0, HISS, with the search for lower states, in our DFT code, 2 runs (180 atoms): 1,232 to 1,523 s each on 16 vCPUs (Intel Xeon).", "HSE06 relaxation and single point, in our DFT code, 2 runs (180 atoms): 495 to 554 s each on 16 vCPUs (AMD EPYC, Intel Xeon).", "r²SCAN force constants by finite differences, in our DFT code, 3 runs (180 atoms): 175 to 284 s each on 8 vCPUs (AMD EPYC).", "the molecule F₂ in each method, with its modes, in our DFT code (2 atoms): 213 s on 8 vCPUs (Intel Xeon).", "the molecule O₂ in each method, in our DFT code (2 atoms): 256 s on 8 vCPUs (AMD EPYC).", "rough r²SCAN relaxations of a search, in our DFT code (180 atoms): 9 s on one H200.", "r²SCAN relaxation and single point, in our DFT code (180 atoms): 14 s on one H200.", "single points in HSE06, DD-PBE0, HISS, with the search for lower states, in our DFT code (180 atoms): 38 s on one H200.", "HSE06 relaxation and single point, in our DFT code (180 atoms): 20 s on one H200.", "single points in r²SCAN, HSE06, DD-PBE0, HISS, with the search for lower states, in our DFT code (180 atoms): 132 s on one H200.", "single points in HSE06, with the search for lower states, in our DFT code (180 atoms): 41 s on one H200."]}